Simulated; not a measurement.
{"formula": "Bi2Rh2O7", "space_group": "Fd-3m", "property": "a calculation that gave no result", "of": {"calculation": "the spins' linear response", "settings": {"transition": "Curie", "functional": "r2SCAN"}}, "method": {"name": "the spins' linear response, for the crystal as relaxed in r²SCAN", "program": "dft"}, "notes": ["The remaining notes are on the crystal's structure and ground state.", "Without a U, r²SCAN can turn an insulating oxide or halide with moments into a metal.", "r²SCAN can give a metal moments that are too large, or that the real one lacks, and can choose the wrong order."], "caution": "The crystal's structure or ground state is in some doubt; see the notes after the results.", "structure": {"origin_choice": 2, "cell": {"a": 10.274}, "sites": [["Bi", "16c", 0, 0, 0], ["Rh", "16d", 0.5, 0.5, 0.5], ["O", "8a", 0.125, 0.125, 0.125], ["O", "48f", 0.4187, 0.125, 0.125]], "relaxed_in": "r²SCAN", "starting_structure": "a calculated one from the Materials Project"}, "ground_state": {"method": "r²SCAN", "program": "dft", "energy_above_hull_meV_per_atom": 0, "magnetic_order": "ferromagnetic", "kind_of_order_is_decided_in_this_method": false}, "notes_on_the_results": {"notes": ["The calculation in r²SCAN gave no ordering temperature. The response couldn't be completed, as happens where a moment dies on the finer mesh or the state is unstable, so there are no values.", "The remaining notes are on the crystal's structure and ground state.", "The magnetic order is undecided, since the lowest states are too close to rank with confidence."]}, "run_times": {"this_calculation": ["r²SCAN single point (22 atoms, 4×4×4 k-mesh, spin-polarised, light settings): 13 s on 4 vCPUs (AMD EPYC).", "r²SCAN single point with exchange couplings, stopped by an error (22 atoms, 7×7×7 k-mesh, spin-polarised): 45 s on 16 vCPUs (AMD EPYC).", "Together these used 13 vCPU-minutes."]}}